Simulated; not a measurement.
{"material": "monolayer GaTe on Cu(110)", "family": "contacts to monolayer semiconductors", "design": {"channel": "GaTe", "contact": "Cu", "face": "(110)"}, "system": "monolayer GaTe on Cu(110)", "channel": "GaTe", "contact": "Cu", "contact_structure": "fcc", "contact_face": "(110)", "method": "One unstrained sheet on a slab of the contact, relaxed in r²SCAN+rVV10 by our DFT code, with 0.1 eV of Gaussian smearing, from a structure that the learned potential PET-MAD had chosen and relaxed. The Fermi level and the electrostatic potential are from r²SCAN+rVV10 single points in our DFT code. The work of separation is from r²SCAN+rVV10 single points on the whole and its two parts, in our DFT code. The free sheet's HSE06 band edges, from our DFT code, with corrections for spin–orbit coupling and the k-mesh from r²SCAN+rVV10 in VASP 6.6.1 (our patched build), are placed by the electrostatic potential at the sheet's innermost atoms. The values are the cells' weighted mean. The sheet can shift the work function even of this contact's underside, so that is taken from a single point on each bare slab, with the contact's atoms left in place, in r²SCAN+rVV10 in our DFT code. The change in the vacuum level is counted from that bare underside too, so it includes any change that the sheet makes by moving the contact's top atoms.", "check_against_measurements": {"summary": "Against published spectra of 18 monolayers on clean conductors (such as those of Bruix et al.), hole barriers were 0.20 eV off (root mean square, and 0.64 at worst), and the change from one channel to another 0.13 eV off, while three monolayer transistors' electron barriers (Xing et al. and Liu et al.) were 0.16 to 0.63 eV under the calculated ones. The change from one contact to another is much less sure: in those spectra it was 0.23 eV off, no better than predicting no change (0.20), and in devices, mostly of thicker flakes that were calculated as one sheet, it was 0.34 eV off against 0.42, a gain that rests on one laboratory's series, with only 5 of 14 large calculated changes measured at half their size or more. One more measured contact gave no result, as its relaxation didn't settle. A later comparison, with one spectrum each of MoSSe, WSSe, PtTe₂, phosphorene, arsenene and PbI₂ (such as that of Sakano et al.), was worse: their hole barriers were 0.38 eV off (0.73 for phosphorene), and a change of channel 0.41 eV, against 0.73 for predicting none. Beyond those, only the dichalcogenides of Mo and W, PtSe₂, InSe and GaSe were compared. The other properties, the metallic compounds and most of the other contacts weren't.", "properties": {"electron barrier": {"bar": "missed, with an error of 0.23 eV in a change of contact in spectra, against 0.20 for predicting no change, though it met the bar in devices and, over all the spectra, for a change of channel", "least_change_taken_as_resolved": "0.45 eV"}, "hole barrier": {"bar": "missed, with an error of 0.23 eV in a change of contact in spectra, against 0.20 for predicting no change, though it met the bar in devices and, over all the spectra, for a change of channel", "least_change_taken_as_resolved": "0.45 eV"}}, "failed": {"a barrier's change between two contacts, against spectra": "an error in a change of 0.23 eV, against a bar of 0.40 and 0.20 for predicting no change, though it beat that against devices"}}, "limits": "This is an ideal, clean and static contact to an undoped sheet, unlike a metal that is evaporated straight onto one. The free sheet's edges are moved rigidly, which leaves out the contact's screening of the gap and the mixing of their states. Barriers read from transistors can be far lower. Only pure Fe, Co and Ni have spin, and no charge density wave is looked for, though a contact's free top layer can relax into one. A thin slab's work function and the change in its vacuum level swing with its thickness, and the sheet can settle differently on each slab. Here the two slabs' changes are 0.19 eV apart (4.3% of the work function).", "caution": "Some of these results are doubtful; see the notes after them.", "definitions": "The electron barrier is the sheet's conduction edge less the Fermi level, and the hole barrier the Fermi level less its valence edge. The spacing is between the two facing planes of atoms. The work of separation parts the two without letting either relax.", "free_sheet": {"structure": "GaSe type", "lattice_A": [4.064, 4.064], "ionisation_energy_eV": 5.626, "electron_affinity_eV": 3.504}, "values": {"electron_barrier_eV": 0.411, "hole_barrier_eV": 1.711, "work_function_of_slab_underside_eV": 4.475, "vacuum_level_change_on_adding_sheet_eV": -0.52, "rigid_work_of_separation_J_per_m2": 0.925, "spacing_between_outer_planes_A": 2.454}, "cells": [{"contact_thickness": "7 planes", "contact_strains": [0.0087, -0.0117], "area_A2": 71.51, "weight": 0.5, "values": {"electron_barrier_eV": 0.453, "hole_barrier_eV": 1.669, "work_function_of_slab_underside_eV": 4.418, "vacuum_level_change_on_adding_sheet_eV": -0.423, "rigid_work_of_separation_J_per_m2": 0.892, "spacing_between_outer_planes_A": 2.477}, "largest_force_eV_per_A": 0.017, "structure_from_learned_potential": {"cell_A": [[-0.0, 7.039, 0.0], [-10.16, -3.519, 0.0], [0.0, 0.0, 28.983]], "symbols": ["Ga", "Ga", "Te", "Te", "Ga", "Ga", "Te", "Te", "Ga", "Ga", "Te", "Te", "Ga", "Ga", "Te", "Te", "Ga", "Ga", "Te", "Te", "Cu", "Cu", "Cu", "Cu", "Cu", "Cu", "Cu", "Cu", "Cu", "Cu", "Cu", "Cu", "Cu", "Cu", "Cu", "Cu", "Cu", "Cu", "Cu", "Cu", "Cu", "Cu", "Cu", "Cu", "Cu", "Cu", "Cu", "Cu", "Cu", "Cu", "Cu", "Cu", "Cu", "Cu", "Cu", "Cu", "Cu", "Cu", "Cu", "Cu", "Cu", "Cu", "Cu", "Cu", "Cu", "Cu", "Cu", "Cu", "Cu", "Cu", "Cu", "Cu", "Cu", "Cu", "Cu", "Cu"], "positions_A": [[-14.755, 1.293, 20.707], [-14.763, 1.265, 18.27], [-14.749, 3.645, 21.962], [-14.729, 3.604, 16.985], [-10.652, 1.293, 20.707], [-10.638, 1.264, 18.27], [-10.658, 3.645, 21.961], [-10.668, 3.604, 16.986], [-12.704, 4.808, 20.714], [-12.701, 4.784, 18.286], [-12.703, 7.167, 21.956], [-12.699, 7.132, 17.029], [-6.623, 1.306, 20.687], [-6.631, 1.266, 18.236], [-6.616, 3.637, 21.984], [-6.59, 3.582, 16.892], [-8.624, 4.825, 20.686], [-8.609, 4.785, 18.236], [-8.632, 7.156, 21.982], [-8.644, 7.101, 16.893], [0.016, 3.512, 14.468], [-0.012, 0.003, 14.46], [-2.543, 3.512, 14.472], [-2.542, -0.0, 14.449], [-5.102, 3.512, 14.468], [-5.074, 0.003, 14.46], [-7.618, 3.517, 14.456], [-7.628, -0.002, 14.455], [-8.894, 1.774, 13.254], [-8.89, -1.773, 13.248], [-1.271, 5.268, 13.257], [-1.271, 1.771, 13.255], [-3.812, 5.269, 13.257], [-3.812, 1.77, 13.255], [-6.349, -1.745, 13.254], [-6.353, 1.747, 13.248], [-7.62, 3.519, 11.991], [-7.62, 0.0, 11.991], [-10.16, -3.519, 11.991], [-10.16, 0.0, 11.991], [-2.54, 0.0, 11.991], [-2.54, 3.519, 11.991], [-5.08, 0.0, 11.991], [-5.08, 3.519, 11.991], [-6.35, -1.76, 10.708], [-6.35, 1.76, 10.708], [-8.89, -1.76, 10.708], [-8.89, 1.76, 10.708], [-1.27, 1.76, 10.708], [-1.27, 5.279, 10.708], [-3.81, 1.76, 10.708], [-3.81, 5.279, 10.708], [-5.08, 0.0, 9.467], [-5.08, 3.519, 9.467], [-7.62, 0.0, 9.467], [-7.62, 3.519, 9.467], [0.0, 3.519, 9.467], [0.0, 7.039, 9.467], [-2.54, 3.519, 9.467], [-2.54, 0.0, 9.467], [-3.81, 1.76, 8.147], [-3.81, 5.279, 8.147], [-6.35, 1.76, 8.147], [-6.35, -1.76, 8.147], [-8.89, 1.76, 8.147], [-8.89, -1.76, 8.147], [-1.27, 5.279, 8.147], [-1.27, 1.76, 8.147], [-2.54, 3.519, 7.0], [-2.54, 0.0, 7.0], [-5.08, 3.519, 7.0], [-5.08, 0.0, 7.0], [-7.62, 3.519, 7.0], [-7.62, 0.0, 7.0], [0.0, 0.0, 7.0], [0.0, 3.519, 7.0]]}, "structure_after_dft": {"cell_A": [[-0.0, 7.039, 0.0], [-10.16, -3.519, 0.0], [0.0, 0.0, 28.983]], "symbols": ["Ga", "Ga", "Te", "Te", "Ga", "Ga", "Te", "Te", "Ga", "Ga", "Te", "Te", "Ga", "Ga", "Te", "Te", "Ga", "Ga", "Te", "Te", "Cu", "Cu", "Cu", "Cu", "Cu", "Cu", "Cu", "Cu", "Cu", "Cu", "Cu", "Cu", "Cu", "Cu", "Cu", "Cu", "Cu", "Cu", "Cu", "Cu", "Cu", "Cu", "Cu", "Cu", "Cu", "Cu", "Cu", "Cu", "Cu", "Cu", "Cu", "Cu", "Cu", "Cu", "Cu", "Cu", "Cu", "Cu", "Cu", "Cu", "Cu", "Cu", "Cu", "Cu", "Cu", "Cu", "Cu", "Cu", "Cu", "Cu", "Cu", "Cu", "Cu", "Cu", "Cu", "Cu"], "positions_A": [[-14.752, 1.26, 20.695], [-14.765, 1.275, 18.256], [-14.743, 3.612, 21.942], [-14.737, 3.614, 16.973], [-10.65, 1.261, 20.695], [-10.639, 1.276, 18.256], [-10.659, 3.612, 21.943], [-10.667, 3.615, 16.973], [-12.701, 4.776, 20.695], [-12.702, 4.796, 18.262], [-12.701, 7.132, 21.936], [-12.702, 7.145, 17.01], [-6.62, 1.274, 20.682], [-6.636, 1.282, 18.234], [-6.612, 3.608, 21.968], [-6.596, 3.596, 16.882], [-8.623, 4.794, 20.683], [-8.608, 4.801, 18.234], [-8.631, 7.127, 21.968], [-8.648, 7.116, 16.882], [0.014, 3.517, 14.474], [-0.01, -0.0, 14.467], [-2.54, 3.523, 14.476], [-2.54, -0.006, 14.456], [-5.093, 3.516, 14.474], [-5.07, 0.002, 14.467], [-7.62, 3.52, 14.463], [-7.62, -0.001, 14.464], [-8.89, 1.774, 13.259], [-8.89, -1.772, 13.256], [-1.268, 5.27, 13.259], [-1.27, 1.77, 13.263], [-3.811, 5.27, 13.26], [-3.809, 1.77, 13.262], [-6.349, -1.745, 13.259], [-6.349, 1.747, 13.256], [-7.62, 3.519, 11.993], [-7.62, 0.0, 11.993], [-10.16, -3.519, 11.993], [-10.16, 0.0, 11.993], [-2.54, 0.0, 11.993], [-2.54, 3.519, 11.993], [-5.08, 0.0, 11.993], [-5.08, 3.519, 11.993], [-6.35, -1.76, 10.71], [-6.35, 1.76, 10.71], [-8.89, -1.76, 10.71], [-8.89, 1.76, 10.71], [-1.27, 1.76, 10.71], [-1.27, 5.279, 10.71], [-3.81, 1.76, 10.71], [-3.81, 5.279, 10.71], [-5.08, 0.0, 9.469], [-5.08, 3.519, 9.469], [-7.62, 0.0, 9.469], [-7.62, 3.519, 9.469], [0.0, 3.519, 9.469], [0.0, 7.039, 9.469], [-2.54, 3.519, 9.469], [-2.54, 0.0, 9.469], [-3.81, 1.76, 8.155], [-3.81, 5.279, 8.155], [-6.35, 1.76, 8.155], [-6.35, -1.76, 8.155], [-8.89, 1.76, 8.155], [-8.89, -1.76, 8.155], [-1.27, 5.279, 8.155], [-1.27, 1.76, 8.155], [-2.54, 3.519, 7.003], [-2.54, 0.0, 7.003], [-5.08, 3.519, 7.003], [-5.08, 0.0, 7.003], [-7.62, 3.519, 7.003], [-7.62, 0.0, 7.003], [0.0, 0.0, 7.003], [0.0, 3.519, 7.003]]}}, {"contact_thickness": "8 planes", "contact_strains": [0.0087, -0.0117], "area_A2": 71.51, "weight": 0.5, "values": {"electron_barrier_eV": 0.369, "hole_barrier_eV": 1.753, "work_function_of_slab_underside_eV": 4.532, "vacuum_level_change_on_adding_sheet_eV": -0.617, "rigid_work_of_separation_J_per_m2": 0.958, "spacing_between_outer_planes_A": 2.432}, "largest_force_eV_per_A": 0.032, "structure_from_learned_potential": {"cell_A": [[-0.0, 7.039, 0.0], [-10.16, -3.519, 0.0], [0.0, 0.0, 30.257]], "symbols": ["Ga", "Ga", "Te", "Te", "Ga", "Ga", "Te", "Te", "Ga", "Ga", "Te", "Te", "Ga", "Ga", "Te", "Te", "Ga", "Ga", "Te", "Te", "Cu", "Cu", "Cu", "Cu", "Cu", "Cu", "Cu", "Cu", "Cu", "Cu", "Cu", "Cu", "Cu", "Cu", "Cu", "Cu", "Cu", "Cu", "Cu", "Cu", "Cu", "Cu", "Cu", "Cu", "Cu", "Cu", "Cu", "Cu", "Cu", "Cu", "Cu", "Cu", "Cu", "Cu", "Cu", "Cu", "Cu", "Cu", "Cu", "Cu", "Cu", "Cu", "Cu", "Cu", "Cu", "Cu", "Cu", "Cu", "Cu", "Cu", "Cu", "Cu", "Cu", "Cu", "Cu", "Cu", "Cu", "Cu", "Cu", "Cu", "Cu", "Cu", "Cu", "Cu"], "positions_A": [[-14.728, 1.294, 21.982], [-14.735, 1.269, 19.544], [-14.723, 3.644, 23.238], [-14.7, 3.606, 18.254], [-10.626, 1.292, 21.983], [-10.614, 1.267, 19.547], [-10.629, 3.645, 23.236], [-10.642, 3.607, 18.264], [-12.678, 4.808, 21.992], [-12.675, 4.785, 19.563], [-12.677, 7.167, 23.233], [-12.672, 7.133, 18.304], [-6.594, 1.306, 21.959], [-6.6, 1.27, 19.508], [-6.588, 3.636, 23.257], [-6.563, 3.588, 18.164], [-8.595, 4.824, 21.96], [-8.582, 4.789, 19.51], [-8.603, 7.156, 23.254], [-8.618, 7.108, 18.171], [0.016, 3.512, 15.743], [-0.012, 0.003, 15.736], [-2.542, 3.512, 15.747], [-2.544, 0.001, 15.724], [-5.101, 3.512, 15.743], [-5.074, 0.003, 15.734], [-7.618, 3.517, 15.731], [-7.627, -0.002, 15.729], [-8.895, 1.774, 14.526], [-8.89, -1.773, 14.52], [-1.272, 5.269, 14.53], [-1.272, 1.77, 14.526], [-3.812, 5.268, 14.529], [-3.812, 1.771, 14.526], [-6.349, -1.746, 14.525], [-6.353, 1.747, 14.519], [-7.62, 3.519, 13.262], [-7.62, 0.0, 13.262], [-10.16, -3.519, 13.262], [-10.16, 0.0, 13.262], [-2.54, 0.0, 13.262], [-2.54, 3.519, 13.262], [-5.08, 0.0, 13.262], [-5.08, 3.519, 13.262], [-6.35, -1.76, 11.981], [-6.35, 1.76, 11.981], [-8.89, -1.76, 11.981], [-8.89, 1.76, 11.981], [-1.27, 1.76, 11.981], [-1.27, 5.279, 11.981], [-3.81, 1.76, 11.981], [-3.81, 5.279, 11.981], [-5.08, 0.0, 10.725], [-5.08, 3.519, 10.725], [-7.62, 0.0, 10.725], [-7.62, 3.519, 10.725], [0.0, 3.519, 10.725], [0.0, 7.039, 10.725], [-2.54, 3.519, 10.725], [-2.54, 0.0, 10.725], [-3.81, 1.76, 9.463], [-3.81, 5.279, 9.463], [-6.35, 1.76, 9.463], [-6.35, -1.76, 9.463], [-8.89, 1.76, 9.463], [-8.89, -1.76, 9.463], [-1.27, 5.279, 9.463], [-1.27, 1.76, 9.463], [-2.54, 3.519, 8.155], [-2.54, 0.0, 8.155], [-5.08, 3.519, 8.155], [-5.08, 0.0, 8.155], [-7.62, 3.519, 8.155], [-7.62, 0.0, 8.155], [0.0, 0.0, 8.155], [0.0, 3.519, 8.155], [-1.27, 5.279, 7.0], [-1.27, 1.76, 7.0], [-3.81, 5.279, 7.0], [-3.81, 1.76, 7.0], [-6.35, -1.76, 7.0], [-6.35, 1.76, 7.0], [-8.89, -1.76, 7.0], [-8.89, 1.76, 7.0]]}, "structure_after_dft": {"cell_A": [[-0.0, 7.039, 0.0], [-10.16, -3.519, 0.0], [0.0, 0.0, 30.257]], "symbols": ["Ga", "Ga", "Te", "Te", "Ga", "Ga", "Te", "Te", "Ga", "Ga", "Te", "Te", "Ga", "Ga", "Te", "Te", "Ga", "Ga", "Te", "Te", "Cu", "Cu", "Cu", "Cu", "Cu", "Cu", "Cu", "Cu", "Cu", "Cu", "Cu", "Cu", "Cu", "Cu", "Cu", "Cu", "Cu", "Cu", "Cu", "Cu", "Cu", "Cu", "Cu", "Cu", "Cu", "Cu", "Cu", "Cu", "Cu", "Cu", "Cu", "Cu", "Cu", "Cu", "Cu", "Cu", "Cu", "Cu", "Cu", "Cu", "Cu", "Cu", "Cu", "Cu", "Cu", "Cu", "Cu", "Cu", "Cu", "Cu", "Cu", "Cu", "Cu", "Cu", "Cu", "Cu", "Cu", "Cu", "Cu", "Cu", "Cu", "Cu", "Cu", "Cu"], "positions_A": [[-14.731, 1.274, 21.917], [-14.738, 1.271, 19.472], [-14.721, 3.625, 23.167], [-14.697, 3.607, 18.177], [-10.625, 1.272, 21.918], [-10.604, 1.27, 19.475], [-10.634, 3.626, 23.164], [-10.64, 3.608, 18.188], [-12.679, 4.787, 21.921], [-12.671, 4.793, 19.484], [-12.678, 7.146, 23.158], [-12.671, 7.14, 18.226], [-6.596, 1.288, 21.898], [-6.603, 1.272, 19.441], [-6.588, 3.619, 23.192], [-6.56, 3.586, 18.079], [-8.596, 4.806, 21.9], [-8.571, 4.792, 19.445], [-8.605, 7.139, 23.19], [-8.624, 7.106, 18.086], [0.015, 3.515, 15.732], [-0.011, -0.0, 15.714], [-2.539, 3.524, 15.723], [-2.542, -0.01, 15.719], [-5.094, 3.513, 15.731], [-5.072, 0.0, 15.712], [-7.624, 3.519, 15.711], [-7.616, -0.003, 15.708], [-8.891, 1.771, 14.528], [-8.891, -1.771, 14.522], [-1.268, 5.27, 14.528], [-1.271, 1.768, 14.534], [-3.812, 5.269, 14.528], [-3.808, 1.769, 14.532], [-6.349, -1.749, 14.527], [-6.349, 1.749, 14.522], [-7.62, 3.519, 13.261], [-7.62, 0.0, 13.261], [-10.16, -3.519, 13.261], [-10.16, 0.0, 13.261], [-2.54, 0.0, 13.261], [-2.54, 3.519, 13.261], [-5.08, 0.0, 13.261], [-5.08, 3.519, 13.261], [-6.35, -1.76, 11.998], [-6.35, 1.76, 11.998], [-8.89, -1.76, 11.998], [-8.89, 1.76, 11.998], [-1.27, 1.76, 11.998], [-1.27, 5.279, 11.998], [-3.81, 1.76, 11.998], [-3.81, 5.279, 11.998], [-5.08, 0.0, 10.75], [-5.08, 3.519, 10.75], [-7.62, 0.0, 10.75], [-7.62, 3.519, 10.75], [0.0, 3.519, 10.75], [0.0, 7.039, 10.75], [-2.54, 3.519, 10.75], [-2.54, 0.0, 10.75], [-3.81, 1.76, 9.498], [-3.81, 5.279, 9.498], [-6.35, 1.76, 9.498], [-6.35, -1.76, 9.498], [-8.89, 1.76, 9.498], [-8.89, -1.76, 9.498], [-1.27, 5.279, 9.498], [-1.27, 1.76, 9.498], [-2.54, 3.519, 8.2], [-2.54, 0.0, 8.2], [-5.08, 3.519, 8.2], [-5.08, 0.0, 8.2], [-7.62, 3.519, 8.2], [-7.62, 0.0, 8.2], [0.0, 0.0, 8.2], [0.0, 3.519, 8.2], [-1.27, 5.279, 7.054], [-1.27, 1.76, 7.054], [-3.81, 5.279, 7.054], [-3.81, 1.76, 7.054], [-6.35, -1.76, 7.054], [-6.35, 1.76, 7.054], [-8.89, -1.76, 7.054], [-8.89, 1.76, 7.054]]}}], "notes_on_the_results": {"notes": ["some of the sheet's atoms lie about a bond's length from the contact's, so mixed states may lie in its gap"]}, "run_times": ["starting structure from the learned potential PET-MAD, 2 runs (76 to 84 atoms): 73 to 81 s each on 16 vCPUs (AMD EPYC).", "r²SCAN+rVV10 relaxation in our DFT code, 2 runs (76 to 84 atoms): 552 to 1,292 s each on 16 vCPUs (Intel Xeon).", "r²SCAN+rVV10 single point in our DFT code, 2 runs (76 to 84 atoms): 206 to 211 s each on 60 vCPUs (AMD EPYC, Intel Xeon).", "r²SCAN+rVV10 single points on the whole and its two parts in our DFT code, 2 runs (76 to 84 atoms): 308 to 1,312 s each on 16 vCPUs (AMD EPYC, Intel Xeon).", "single point in r²SCAN+rVV10, in our DFT code, 2 runs (56 to 64 atoms): 53 to 99 s each on 16 vCPUs (AMD EPYC)."]}